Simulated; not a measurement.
{"formula": "Sc6HfZr2", "space_group": "C2/m", "property": "magnetic moments under pressure", "method": {"name": "r²SCAN, from cells of slightly less and more volume with the shape and atoms relaxed, at 0 K", "program": "dft", "known_error": "In our tests of r²SCAN on three strongly magnetic metals, the net moment's fall with pressure was within 12% of the measured one in two of them, but three times too small in YFe₂, and in 29 crystals whose d ln m/d ln V was 1 or more, another meta-GGA found no magnetic order in half, and typically differed by a factor of two in the rest."}, "notes": ["The values leave out spin–orbit coupling."], "caution": "The crystal's structure or ground state is in some doubt; see the notes after the results.", "values": {"log_moment_slope_with_log_volume": 0.67, "hydrostatic_bulk_modulus_GPa": 66.9}, "structure": {"cell": {"a": 15.908, "b": 3.253, "c": 10.901, "beta": 129.62}, "sites": [["Sc", "4i", 0.0342, 0, 0.7421], ["Sc", "4i", 0.3005, 0, 0.9253], ["Sc", "4i", 0.3672, 0, 0.4085], ["Hf", "2a", 0, 0, 0], ["Zr", "4i", 0.3351, 0, 0.6697]], "relaxed_in": "r²SCAN", "starting_structure": "a calculated one from the Alexandria database"}, "ground_state": {"method": "r²SCAN", "program": "dft", "energy_above_hull_meV_per_atom": 39, "magnetic_order": "ferromagnetic", "kind_of_order_is_decided_in_this_method": false}, "notes_on_the_results": {"notes": ["With 2% less and more volume (steps of 0.02 in ln V), and the shape and atoms relaxed, in the same magnetic order, the pressure changes by +1.38 and −1.30 GPa, which is a bulk modulus of 66.9 GPa. Each 1% of volume changes a by 0.38%, b by 0.31% and c by 0.34%, and the angles too.", "The integral of the spin density's size, which is 0.35 μB per atom, changes by −1.67% when squeezed and by +1.02% when stretched, so d ln m/d ln V is 0.67. The net moment changes by −0.055 and +0.030 μB per formula unit.", "The remaining notes are on the crystal's structure and ground state.", "The magnetic order is undecided, since the lowest states are too close to rank with confidence. DFT often gives a metal weak moments that the real one lacks, so this one's may not be real."]}, "run_times": {"this_property": ["r²SCAN relaxation in a fixed cell, 7 runs (9 atoms, 450 k-points, spin-polarised): from 39 s (1 step) to 2.5 min (3 steps) on 16 vCPUs, summing to 8.3 min."]}}